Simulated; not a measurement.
{"formula": "MoCo3", "space_group": "P6_3/mmc", "property": "vacancy", "of": {"defect": "Co vacancy", "charge": 0}, "method": {"name": "r²SCAN supercell, relaxed in a fixed cell", "program": "dft", "known_error": "In 25 pure metals the vacancy's energy was 0.3 eV from the measured one on average and up to 1.1 eV off; no alloy or metallic compound was checked, and of magnetic compounds only two oxides, whose O vacancies were 0.3 and 0.9 eV too high."}, "notes": ["It is in an antiferromagnetic supercell of 64 atoms that repeats every 9.7 Å.", "The remaining notes are on the crystal's structure and ground state.", "r²SCAN puts the magnetic metals Cr, Fe and Co too low in energy beside many of their compounds, so one that has been made can seem unstable, most of all where that element is among its competing phases.", "A non-collinear magnetic order, of which none was calculated, may be lower.", "r²SCAN can give a metal moments that are too large, or that the real one lacks, and can choose the wrong order."], "caution": "Some of these results are doubtful; see the notes after them.", "structure": {"cell": {"a": 5.076, "c": 4.132}, "sites": [["Mo", "2c", "1/3", "2/3", 0.25], ["Co", "6h", 0.8374, 0.6748, 0.25]], "relaxed_in": "r²SCAN", "starting_structure": "a measured one from the Crystallography Open Database"}, "values": {"formation_energy_with_its_atom_put_in_its_element_eV": 1.87, "the_same_with_no_atom_moved_eV": 1.96, "element_as": "ferromagnetic fcc Co (space group Fm-3m, lower in r²SCAN than its usual form)", "change_of_net_moment_muB": 1.0}, "ground_state": {"method": "r²SCAN", "program": "dft", "energy_above_hull_meV_per_atom": 102, "magnetic_order": "antiferromagnetic"}, "notes_on_the_results": {"notes": ["A magnetic order or a slight distortion makes its Co atoms unlike, and this is the cheapest that was calculated.", "Relaxing moves the nearest atoms: 8 Co by 0.01 Å inwards on average; 4 Mo by 0.06 Å inwards on average.", "A learned potential (PET-OMat) gave DFT its first guesses, and found no other low minimum by pushing the atoms around this vacancy. Also relaxed: another Co, 0.08 eV higher (its largest move is Mo's 0.06 Å).", "The crystal lies above a mixture that has elemental Co, so Co's chemical potential in it may be above the element's, which would raise the energy by as much.", "The remaining notes are on the crystal's structure and ground state.", "In its magnetic order, a distortion strains the crystal by up to 0.9% and shifts atoms by up to 0.02 Å, which is averaged out in the structure that is given."]}, "run_times": {"this_property": ["The learned potential PET-OMat, relaxations of a supercell with a vacancy (63 atoms, 2 defect positions): 24 s on 16 vCPUs (AMD EPYC).", "r²SCAN relaxation in a fixed cell, 3 runs (3×3×3 k-mesh, spin-polarised): from 2.5 min (64 atoms, 4 steps) to 3.1 min (63 atoms, 5 steps) on 16 vCPUs (AMD EPYC), summing to 8.2 min.", "r²SCAN single point, 3 runs (spin-polarised): from 27 s (16 atoms, 864 k-points) to 1.7 min (63 atoms, 3×3×3 k-mesh) on 16 vCPUs (AMD EPYC), summing to 3.8 min.", "r²SCAN single point (16 atoms, 108 k-points, spin-polarised): 17 s on 4 vCPUs (AMD EPYC).", "r²SCAN single point, 2 runs (63 atoms, 6×6×6 k-mesh, spin-polarised): 6.0 to 6.9 min each on 32 vCPUs (AMD EPYC).", "Together these used 10 vCPU-hours.", "Its runs, timed or not, include those on the perfect crystal, but not any shared ones behind its element's energy."]}}